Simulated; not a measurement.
{"series": "decomposition of an adsorbed fragment, as the crystal changes (reaction: SnH₂* → SnH* + H*; face: (001)-2×1; cover of the other sites: none; strain: that of growth on Si; bridging neighbouring atoms of two dimers in one row (Si and Si))", "what_changes": "the crystal", "about": "These values are gathered from the members' own records, and the series may have further members that aren't given here. A pair of members is compared in the methods that have both. The methods disagree on it if two put it in opposite orders, each by more than any stated margin, and it's otherwise too close to tell if one is within that margin. Signs are counted likewise. A percentage is null where the mean size is within the margin. Agreement between methods doesn't show that they're right.", "quantities": [{"quantity": "the barrier from the lowest earlier minimum on the surface to the saddle, in eV", "methods_and_checks": ["Plane-wave PAW DFT on slabs in the DFT code, with no zero-point terms. A learned potential proposed the structures, r²SCAN+rVV10 converged them, and any other method is a single point on those. This sort of step missed our check against measurements. Against a barrier that we estimated from the measured lifetime of SiH₃ on Si(001) and an assumed prefactor, with zero-point terms added and the lowest of our mechanisms, r²SCAN+rVV10 was 0.34 eV too low (36% of its size). On the same structures the error was 0.34 eV (37%) in HSE06-D3(BJ), 0.53 eV (56%) in rev-vdW-DF2, 0.40 eV (43%) in RPBE. RPBE has no dispersion term, so can put a state that dispersion binds, as it does a large adsorbed molecule, far too high. The methods' agreement is therefore also counted without it."], "members": [{"member": "Si", "note": "Its own record lists a doubt.", "r²SCAN+rVV10": 0.58, "HSE06-D3(BJ)": 0.59, "rev-vdW-DF2": 0.3, "RPBE": 0.37}, {"member": "Si₀.₅Ge₀.₅", "note": "Its own record lists a doubt.", "r²SCAN+rVV10": 0.55, "HSE06-D3(BJ)": 0.63, "rev-vdW-DF2": 0.51, "RPBE": 0.57}], "agreement": {"margin": 0.03, "all methods but RPBE": {"on_each_member's_sign": {"agree": 2, "disagree": 0}, "on_each_pair's_order": {"agree": 0, "disagree": 0, "too_close_to_tell": 1}}, "all methods": {"on_each_member's_sign": {"agree": 2, "disagree": 0}, "on_each_pair's_order": {"agree": 0, "disagree": 0, "too_close_to_tell": 1}}, "HSE06-D3(BJ) against r²SCAN+rVV10": {"on_each_member's_sign": {"agree": 2, "disagree": 0}, "on_each_pair's_order": {"agree": 0, "disagree": 0, "too_close_to_tell": 1}, "mean_difference": 0.045, "mean_absolute_difference_as_percent_of_the_mean_size": 8.0, "mean_absolute_difference_in_changes_between_members_as_percent_of_their_mean_size": null}, "rev-vdW-DF2 against r²SCAN+rVV10": {"on_each_member's_sign": {"agree": 2, "disagree": 0}, "on_each_pair's_order": {"agree": 0, "disagree": 0, "too_close_to_tell": 1}, "mean_difference": -0.16, "mean_absolute_difference_as_percent_of_the_mean_size": 28.3, "mean_absolute_difference_in_changes_between_members_as_percent_of_their_mean_size": null}, "RPBE against r²SCAN+rVV10": {"on_each_member's_sign": {"agree": 2, "disagree": 0}, "on_each_pair's_order": {"agree": 0, "disagree": 0, "too_close_to_tell": 1}, "mean_difference": -0.095, "mean_absolute_difference_as_percent_of_the_mean_size": 20.4, "mean_absolute_difference_in_changes_between_members_as_percent_of_their_mean_size": null}}}, {"quantity": "the largest rise on the whole way from the reactants to the products, any desorption included, in eV", "methods_and_checks": ["Plane-wave PAW DFT on slabs in the DFT code, with no zero-point terms. A learned potential proposed the structures, r²SCAN+rVV10 converged them, and any other method is a single point on those. This sort of step missed our check against measurements. Against a barrier that we estimated from the measured lifetime of SiH₃ on Si(001) and an assumed prefactor, with zero-point terms added and the lowest of our mechanisms, r²SCAN+rVV10 was 0.34 eV too low (36% of its size). On the same structures the error was 0.34 eV (37%) in HSE06-D3(BJ), 0.53 eV (56%) in rev-vdW-DF2, 0.40 eV (43%) in RPBE. RPBE has no dispersion term, so can put a state that dispersion binds, as it does a large adsorbed molecule, far too high. The methods' agreement is therefore also counted without it."], "members": [{"member": "Si", "note": "Its own record lists a doubt.", "r²SCAN+rVV10": 0.58, "HSE06-D3(BJ)": 0.59, "rev-vdW-DF2": 0.3, "RPBE": 0.37}, {"member": "Si₀.₅Ge₀.₅", "note": "Its own record lists a doubt.", "r²SCAN+rVV10": 0.55, "HSE06-D3(BJ)": 0.63, "rev-vdW-DF2": 0.51, "RPBE": 0.57}], "agreement": {"margin": 0.03, "all methods but RPBE": {"on_each_member's_sign": {"agree": 2, "disagree": 0}, "on_each_pair's_order": {"agree": 0, "disagree": 0, "too_close_to_tell": 1}}, "all methods": {"on_each_member's_sign": {"agree": 2, "disagree": 0}, "on_each_pair's_order": {"agree": 0, "disagree": 0, "too_close_to_tell": 1}}, "HSE06-D3(BJ) against r²SCAN+rVV10": {"on_each_member's_sign": {"agree": 2, "disagree": 0}, "on_each_pair's_order": {"agree": 0, "disagree": 0, "too_close_to_tell": 1}, "mean_difference": 0.045, "mean_absolute_difference_as_percent_of_the_mean_size": 8.0, "mean_absolute_difference_in_changes_between_members_as_percent_of_their_mean_size": null}, "rev-vdW-DF2 against r²SCAN+rVV10": {"on_each_member's_sign": {"agree": 2, "disagree": 0}, "on_each_pair's_order": {"agree": 0, "disagree": 0, "too_close_to_tell": 1}, "mean_difference": -0.16, "mean_absolute_difference_as_percent_of_the_mean_size": 28.3, "mean_absolute_difference_in_changes_between_members_as_percent_of_their_mean_size": null}, "RPBE against r²SCAN+rVV10": {"on_each_member's_sign": {"agree": 2, "disagree": 0}, "on_each_pair's_order": {"agree": 0, "disagree": 0, "too_close_to_tell": 1}, "mean_difference": -0.095, "mean_absolute_difference_as_percent_of_the_mean_size": 20.4, "mean_absolute_difference_in_changes_between_members_as_percent_of_their_mean_size": null}}}, {"quantity": "the reaction energy, in eV", "methods_and_checks": ["Plane-wave PAW DFT on slabs in the DFT code, with no zero-point terms. A learned potential proposed the structures, r²SCAN+rVV10 converged them, and any other method is a single point on those. This sort of step missed our check against measurements. Against a barrier that we estimated from the measured lifetime of SiH₃ on Si(001) and an assumed prefactor, with zero-point terms added and the lowest of our mechanisms, r²SCAN+rVV10 was 0.34 eV too low (36% of its size). On the same structures the error was 0.34 eV (37%) in HSE06-D3(BJ), 0.53 eV (56%) in rev-vdW-DF2, 0.40 eV (43%) in RPBE. RPBE has no dispersion term, so can put a state that dispersion binds, as it does a large adsorbed molecule, far too high. The methods' agreement is therefore also counted without it."], "members": [{"member": "Si", "note": "Its own record lists a doubt.", "r²SCAN+rVV10": -0.88, "HSE06-D3(BJ)": -0.86, "rev-vdW-DF2": -1.1, "RPBE": -0.95}, {"member": "Si₀.₅Ge₀.₅", "note": "Its own record lists a doubt.", "r²SCAN+rVV10": -0.59, "HSE06-D3(BJ)": -0.51, "rev-vdW-DF2": -0.51, "RPBE": -0.37}], "agreement": {"margin": 0.03, "all methods but RPBE": {"on_each_member's_sign": {"agree": 2, "disagree": 0}, "on_each_pair's_order": {"agree": 1, "disagree": 0}}, "all methods": {"on_each_member's_sign": {"agree": 2, "disagree": 0}, "on_each_pair's_order": {"agree": 1, "disagree": 0}}, "HSE06-D3(BJ) against r²SCAN+rVV10": {"on_each_member's_sign": {"agree": 2, "disagree": 0}, "on_each_pair's_order": {"agree": 1, "disagree": 0}, "mean_difference": 0.05, "mean_absolute_difference_as_percent_of_the_mean_size": 6.8, "mean_absolute_difference_in_changes_between_members_as_percent_of_their_mean_size": 20.7}, "rev-vdW-DF2 against r²SCAN+rVV10": {"on_each_member's_sign": {"agree": 2, "disagree": 0}, "on_each_pair's_order": {"agree": 1, "disagree": 0}, "mean_difference": -0.07, "mean_absolute_difference_as_percent_of_the_mean_size": 20.4, "mean_absolute_difference_in_changes_between_members_as_percent_of_their_mean_size": 103.4}, "RPBE against r²SCAN+rVV10": {"on_each_member's_sign": {"agree": 2, "disagree": 0}, "on_each_pair's_order": {"agree": 1, "disagree": 0}, "mean_difference": 0.075, "mean_absolute_difference_as_percent_of_the_mean_size": 19.7, "mean_absolute_difference_in_changes_between_members_as_percent_of_their_mean_size": 100.0}}}]}